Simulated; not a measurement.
{"formula": "FeV(PO4)2F2", "space_group": "P-1", "property": "altermagnetism and spin splitting", "method": {"name": "r²SCAN+U (U = 2.5 eV on Fe and 1 eV on V)", "program": "dft", "known_error": "Its classing of a given order agreed with a second analysis for all 137 antiferromagnets in our tests, so it is as sure as the calculated order and structure."}, "notes": ["The remaining notes are on the crystal's structure and ground state.", "In our tests on oxides, the gap in r²SCAN with a U missed measured ones by 0.5 eV on average, and was about as often too wide as too narrow.", "r²SCAN+U can choose the wrong magnetic order, or give one to a crystal that really has none."], "caution": "The crystal's structure or ground state is in some doubt; see the notes after the results.", "values": {"is_altermagnet": false, "largest_spin_moment_within_a_sphere_μB": 4.06}, "structure": {"cell": {"a": 5.028, "b": 5.189, "c": 7.253, "alpha": 109.95, "beta": 107.28, "gamma": 93.64}, "sites": [["Fe", "1a", 0, 0, 0], ["V", "1h", 0.5, 0.5, 0.5], ["P", "2i", 0.0827, 0.3745, 0.746], ["O", "2i", 0.1458, 0.1431, 0.824], ["O", "2i", 0.1624, 0.664, 0.9136], ["O", "2i", 0.2389, 0.6834, 0.3847], ["O", "2i", 0.2453, 0.3637, 0.5914], ["F", "2i", 0.3639, 0.1929, 0.2497]], "relaxed_in": "r²SCAN+U (U = 2.5 eV on Fe and 1 eV on V)", "starting_structure": "a calculated one from the Materials Project"}, "ground_state": {"method": "r²SCAN+U", "program": "dft", "energy_above_hull_meV_per_atom": 46, "magnetic_order": "antiferromagnetic"}, "notes_on_the_results": {"notes": ["In the calculated order, spins are opposed in all of the Fe–Fe pairs at 5.03 Å and in all at 5.19 Å. The real crystal's pattern can be another.", "It isn't an altermagnet, since a translation takes one spin's atoms to the other's, which makes the two spins' bands the same at every k-point. None of the orders that were searched is one.", "The remaining notes are on the crystal's structure and ground state.", "Started from a learned potential's guess instead, DFT relaxes the crystal into another form, with space group P-1 and 11.62 Å³ per atom, which is 5 meV per atom lower."]}}